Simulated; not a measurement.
{"formula": "Ba2ErPuO6", "space_group": "C2/m", "property": "refractive index and optical absorption", "method": {"name": "r²SCAN by independent particles, moved to HSE06's gap, without excitons, local fields, phonons or spin–orbit coupling", "program": "our DFT code", "known_error": "We have no test on magnets or with 4f electrons held in the core, and in our tests on 54 other crystals with direct gaps over 1.2 eV, it missed the refractive index measured below the gap by 3% on average."}, "notes": ["Spin–orbit coupling, which is left out, splits a partly filled f shell, and may change the gap and this spectrum markedly.", "The onsets share the error of HSE06's gap. We have no test on such magnets, and in our tests on four magnetic dioxides of actinides HSE06 missed the measured gap by 0.3 eV on average.", "The remaining notes are on the crystal's structure and ground state.", "Er is calculated as trivalent, with its 4f electrons held in the core, so their moment and levels are left out. Its PAW file is pslibrary's, regenerated with an added f projector that was set by agreement with VASP.", "A partly filled 5f shell has several states in r²SCAN, and a calculation can end in one that is up to 0.1 eV per atom above the lowest, with another gap and another ranking of the magnetic orders. An order of the 5f electrons can distort a crystal far more here than it really does: in our tests it strained a cubic one by 3.5%.", "r²SCAN puts the filled 5f levels of plutonium too high and the empty ones too low, so the real gap may be much wider than r²SCAN's, as it was by 1.5 to 2 eV in our tests of three dioxides.", "The ground state's values with spin–orbit coupling are our DFT code's without it, plus the changes that VASP finds in r²SCAN, since our DFT code can't add it with our PAW files that hold 4f electrons in the core.", "r²SCAN can choose the wrong magnetic order, or give one to a crystal that really has none."], "caution": "The crystal's structure or ground state is in some doubt; see the notes after the results.", "values": {"refractive_index_at_long_wavelengths": 2.01, "electronic_permittivity": 4.04, "refractive_index_at_589_nm": 2.05, "refractive_index_at_589_nm_by_polarisation": {"at 14° from b": 2.05, "at 32° from a": 2.05, "at 7° from c": 2.06}, "birefringence_at_long_wavelengths": 0.016, "birefringence_at_589_nm": 0.017, "abbe_number": 33, "onset_of_direct_absorption_at_1_per_μm_eV": 3.99, "onset_above_band_gap_eV": 0.86, "onset_of_direct_absorption_at_10_per_μm_eV": 5.01, "direct_absorption_at_589_nm_per_μm": 0, "efficiency_of_an_ideal_solar_cell_0.5_μm_thick_by_direct_absorption_percent": 0.2}, "structure": {"cell": {"a": 10.556, "b": 6.092, "c": 6.138, "beta": 125.55}, "sites": [["Ba", "4i", 0.2502, 0, 0.7549], ["Er", "2a", 0, 0, 0], ["Pu", "2d", 0, 0.5, 0.5], ["O", "4i", 0.2555, 0, 0.3183], ["O", "8j", 0.0339, 0.2545, 0.7789]], "relaxed_in": "r²SCAN", "starting_structure": "a calculated one from the Alexandria database"}, "ground_state": {"method": "r²SCAN", "program": "our DFT code", "energy_above_hull_meV_per_atom": 0, "magnetic_order_without_4f_moments": "antiferromagnetic"}, "notes_on_the_results": {"notes": ["Every transition is moved up by 1.78 eV, which makes the least direct gap 3.15 eV, as in HSE06. That is also its band gap, to within 0.02 eV.", "The transition across r²SCAN's least direct gap is forbidden or nearly so: its Kane energy 2|p|²/m is under 0.01 eV. No transition at that point up to 3.0 eV higher has a mean Kane energy of 1 eV.", "Direct absorption that is under 1 per μm, but can still matter in a thick piece, begins at the least direct gap of 3.15 eV.", "Some polarisation reaches 1 per μm at 3.96 eV, and at 4.17 eV all of them do, a spread of 0.20 eV. The first polarisation lies at 49° from a and the last at 37° from b, 76° apart.", "Up to 10 eV, the mean ε₂, smoothed by 0.1 eV, has 5 peaks, of which the lowest in energy and the most prominent are 0.33 at 4.2 eV, 2.0 at 5.2 eV, 4.3 at 7.2 eV and 6.1 at 9.6 eV.", "Sunlight (AM1.5G) offers 1.2 mA/cm² above the band gap of 3.13 eV, of which a film 500 nm thick on a mirror, with no reflection at its front, absorbs 0.1. With only the radiative loss of a perfect absorber with that gap, a film's efficiency would be 0.2%. That is as uncertain as the absorption near the edge.", "The shift exceeds the gap that it corrects, so the strength of the absorption near the edge is uncertain. Where that absorption is strong, the index is uncertain too, even at long wavelengths. In a magnet one shift for all transitions is crude, and those within an ion's own shell, which colour many such crystals, are missing. With Pu, spin–orbit coupling could lower the edge by anything from almost nothing to about 1.2 eV, and no value from this spectrum is corrected for that. If p, d or f levels of Pu form a band edge, spin–orbit coupling mixes them, which can brighten a weak or forbidden transition, though not one that parity forbids, and can shrink the spread between polarisations. The 4f electrons of Er are held in the core, so every transition from or to them is missing, and the real crystal can absorb light below these onsets. r²SCAN misplaces the f levels of Pu, so the transitions from or to them are unreliable.", "The remaining notes are on the crystal's structure and ground state.", "The crystal's relaxation began in space group I4/m with 10 atoms in the primitive cell, and didn't keep that symmetry.", "The ground state's moments on plutonium are the spins alone, without the orbital moments that spin–orbit coupling brings. The real moments on plutonium, and their order, may be quite different, or they may vanish."]}, "run_times": {"this_property": ["Our DFT code, HSE06 single point with band energies, with its SCF unconverged, 2 runs (20 atoms, 24 k-points, bands at 5 k-points, spin-polarised): 1.8 to 3.1 min each on 16 vCPUs (Intel Xeon).", "Our DFT code, PBEsol+U single point, 2 runs (20 atoms, 12 k-points, spin-polarised): 30 to 97 s each on 4 vCPUs (Intel Xeon).", "Our DFT code, PBEsol+U search for the lowest filling of the orbitals (20 atoms, 12 k-points, spin-polarised, light settings): 4.6 min on 4 vCPUs (Intel Xeon).", "Our DFT code, HSE06 single point with band energies (20 atoms, 24 k-points, bands at 5 k-points, spin-polarised): 24 min on 16 vCPUs (Intel Xeon).", "Our DFT code, r²SCAN single point with independent-particle optics (20 atoms, 108 k-points, 120 empty bands, k·p interpolation between the k-points, spin-polarised): 27 min on 32 vCPUs (Intel Xeon).", "Our DFT code, r²SCAN single point with independent-particle optics (20 atoms, 108 k-points, 1 k-point for the optics, 81 empty bands, spin-polarised): 5.0 min on 16 vCPUs (Intel Xeon).", "Together these used 24 vCPU-hours."]}}